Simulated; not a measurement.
{"formula": "K2MgCrF6", "space_group": "I4/mmm", "property": "magnetocrystalline anisotropy and orbital moments", "method": {"name": "r²SCAN with spin–orbit coupling, in the projected form, by second variation", "program": "dft", "known_error": "Our tests hardly cover such a crystal, and so don't give its error. r²SCAN has no unique form for spins that can tilt. On 60 random magnets with small cells, in the DFT code but with older PAW data and coarser k-meshes, the spin–orbit part in its multicollinear form, which we trust less, differed from the projected form's by a median of 21%, and had the other sign for 6. In the projected form, second variation came within 10% of self-consistent runs for 56 of the 58 of those that had both."}, "notes": ["These values belong to the calculated collinear order, which may well not be the real one, and another order would have others.", "The anisotropy field is 2K/M, the magnetic hardness is √(K/μ₀M²), and the bound on the energy product is for a coercivity as large as that field.", "None of the insulators with first-row d³ or high-spin d⁵ ions that we set against measurement had a measured anisotropy over 0.3 meV per magnetic atom. Where the calculated one was larger, PBE and r²SCAN have differed by as much as a factor of two or three.", "The anisotropy is for 0 K, and includes the dipolar energy. We haven't tested the orbital moments against measurements.", "The remaining notes are on the crystal's structure and ground state.", "In our tests on five chlorides and bromides, the gap in r²SCAN with a U was up to 1.5 eV too narrow. We have tested no fluoride, whose gap may be several eV too narrow.", "r²SCAN+U can choose the wrong magnetic order, or give one to a crystal that really has none."], "caution": "Some of these results are doubtful; see the notes after them.", "structure": {"cell": {"a": 5.625, "c": 8.617}, "sites": [["K", "4d", 0, 0.5, 0.25], ["Mg", "2a", 0, 0, 0], ["Cr", "2b", 0, 0, 0.5], ["F", "4e", 0, 0, 0.2271], ["F", "8h", 0.2501, 0.2501, 0]], "relaxed_in": "r²SCAN+U (U = 1 eV on Cr)", "starting_structure": "a calculated one from the Alexandria database"}, "values": {"anisotropy_constant_MJ_per_m3": 0.52, "anisotropy_energy_meV_per_magnetic_atom": 0.44, "easy_axis": "c", "direction_is_clear_of_the_known_error": null, "anisotropy_field_T": 3.8, "magnetic_hardness_parameter": 2.36, "bound_on_the_energy_product_kJ_per_m3": 23, "spin_magnetisation_T": 0.34, "orbital_moments_μB": {"spins along c": {"Cr": -0.033}, "spins along a": {"Cr": -0.01}}}, "ground_state": {"method": "r²SCAN+U", "program": "dft", "energy_above_hull_meV_per_atom": 34, "magnetic_order": "ferromagnetic", "kind_of_order_is_decided_in_this_method": false}, "notes_on_the_results": {"notes": ["These values may be far off, even in sign, since it is an insulator whose Cr has 4 of one spin's d orbitals, and none of the other's, over 80% full.", "Spin–orbit coupling is added to the collinear state by second variation. In r²SCAN the spin moments within atomic spheres are Cr 3.11 μB. This calculation leaves out the U, so its moments and gap differ from the ground state's. Without spin–orbit coupling, and on a rough k-mesh, the gap is about 1.7 eV.", "The easy axis comes out as c. Spins at right angles to it, along a, cost 0.44 meV per magnetic atom more, so K = 0.52 MJ/m³.", "In meV per magnetic atom, the energy along a less that along c is made of +0.44 from spin–orbit coupling in second variation and +0.00 from the dipolar fields between the atoms (without a sample's shape). Half the change in each element's spin–orbit energy is K +0.00, Mg +0.00, Cr +0.46, F −0.02. That splits what two elements cause together equally between them, and would add up to the first part if second order were exact.", "Orbital moments are means over a site's atoms, projected on orthogonalised (Löwdin) atomic orbitals, in second variation, and positive where parallel to the atom's spin.", "The dipolar part is summed over the spin density of the run without spin–orbit coupling. It leaves out each atom's field on itself, taking an atom to be all the points that lie nearest to it. With touching spheres as the atoms, it would be +0.02 meV per magnetic atom, in place of +0.00.", "In its projected form, r²SCAN sees the spin density only along the direction that is being tested, so a tilt of the spins away from that direction has no exchange field.", "The finest k-mesh has 600 points, with a smearing of 0.05 eV. The directions are compared by their free energies at that smearing. The PAW data and the cutoff, of 627 eV, are the defaults of the DFT code.", "The remaining notes are on the crystal's structure and ground state.", "The lowest calculated mixture of competing phases rests on the fitted energy of Cr, with which that metal's compounds are usually off by 0.1 eV for each of its atoms, and seldom by over 0.3. Alloys and other metal-rich compounds of Cr are left out in r²SCAN+U, and one of them might lower the mixture.", "The magnetic order is undecided, since the lowest states are too close to rank with confidence.", "The gap depends on the order: in r²SCAN+U and on the same k-points, another state, with opposed spins and no net moment, has a gap that is 0.16 eV wider."]}, "run_times": {"this_property": ["r²SCAN single point (10 atoms, 75 k-points, spin-polarised): 15 s on 4 vCPUs (Intel Xeon).", "NumPy and SciPy, dipolar sum over the spin density: 10 s on 4 vCPUs (Intel Xeon).", "r²SCAN single point with force-theorem magnetic anisotropy, continued from the converged state (10 atoms, 75 k-points, 600-point k-mesh for the non-self-consistent bands, spin-polarised): 99 s on 4 vCPUs (Intel Xeon).", "Together these used 8.3 vCPU-minutes."]}}